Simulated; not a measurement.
{"formula": "Ag2SnTeSe2", "space_group": "Cmc2_1", "property": "Seebeck coefficient against doping and temperature", "of": {"carriers": "holes"}, "method": {"name": "Boltzmann equation at a constant relaxation time, on HSE06's bands with spin–orbit coupling, as our own script fitted them to its levels and r²SCAN's", "program": "The DFT code and BoltzTraP2 26.3.1", "known_error": "In our tests on 16 doped crystals with gaps under 1 eV in r²SCAN, it missed 66 measured coefficients by 20 μV/K in the median, and nine in ten by under 70."}, "notes": ["BoltzTraP2 interpolated the bands from 110 k-points that symmetry leaves distinct, and misses further points near the edges by about 1 meV.", "Each mass is that of one parabolic band with as many holes and the same conductivity or Seebeck coefficient. Those are of the holes alone, and count the undoped crystal's own among them.", "The values without an axis are for grains of all orientations side by side.", "While one sign of carrier conducts, the coefficient depends on how the relaxation time changes with energy, and not on its length. The second set of values has scattering in proportion to the density of states, which in doped crystals missed measurements by more, nearly always falling short, and sometimes had the wrong sign.", "The highest power factor is sought among the dopings of 10¹⁷ to 10²¹ per cm³ that give the coefficient the carriers' own sign, and leave the Fermi level within 0.5 eV of the gap.", "Doping only moves the Fermi level in the static crystal's bands, which is crude at 10²¹ per cm³. Phonon drag and polarons are left out, and whether the crystal can be so doped or so heated isn't calculated.", "The remaining notes are on the crystal's structure and ground state.", "The ground state's two gaps alone don't show whether spin–orbit coupling has inverted the bands.", "r²SCAN+rVV10 puts Cu's and Ag's filled d levels too high, so such a compound's gap is typically 0.6 to 1.1 eV too narrow, and can close."], "caution": "Some of these results are doubtful; see the notes after them.", "structure": {"cell": {"a": 12.781, "b": 7.557, "c": 7.246}, "sites": [["Ag", "8b", 0.1724, 0.1549, 0], ["Sn", "4a", 0, 0.3161, 0.4534], ["Te", "4a", 0, 0.3271, 0.8446], ["Se", "8b", 0.1682, 0.1672, 0.3611]], "relaxed_in": "r²SCAN+rVV10", "starting_structure": "a calculated one from the Alexandria database"}, "values": {"net_doping_per_cm3": [1e+18, 1e+19, 1e+20, 1e+21], "seebeck_coefficient_microvolt_per_K": {"300 K": [444, 259, 117, 41], "600 K": [565, 375, 197, 77], "900 K": [109, 432, 256, 109]}, "seebeck_coefficient_with_scattering_by_density_of_states_microvolt_per_K": {"300 K": [344, 164, 65, -9], "600 K": [358, 280, 119, 7], "900 K": [-392, 125, 164, 30]}, "seebeck_coefficient_by_axis_microvolt_per_K": {"a": {"300 K": [483, 291, 122, 19], "600 K": [566, 378, 189, 52], "900 K": [-30, 412, 239, 91]}, "b": {"300 K": [432, 246, 112, 40], "600 K": [558, 368, 193, 72], "900 K": [163, 428, 251, 99]}, "c": {"300 K": [444, 259, 119, 49], "600 K": [571, 381, 204, 90], "900 K": [143, 445, 268, 123]}}, "conductivity_over_relaxation_time_1e18_per_ohm_m_s": {"300 K": [0.045, 0.42, 3.6, 26], "600 K": [0.036, 0.36, 3.4, 25], "900 K": [0.066, 0.31, 3.0, 23]}, "conductivity_over_relaxation_time_by_axis_1e18_per_ohm_m_s": {"a": {"300 K": [0.021, 0.22, 2.3, 12], "600 K": [0.021, 0.21, 2.0, 11], "900 K": [0.047, 0.18, 1.6, 10]}, "b": {"300 K": [0.059, 0.55, 4.3, 31], "600 K": [0.044, 0.43, 3.9, 28], "900 K": [0.071, 0.37, 3.4, 25]}, "c": {"300 K": [0.053, 0.5, 4.4, 35], "600 K": [0.044, 0.44, 4.1, 34], "900 K": [0.08, 0.4, 3.8, 32]}}, "undoped_seebeck_coefficient_microvolt_per_K": {"600 K": -404, "900 K": -269}, "undoped_seebeck_coefficient_with_scattering_by_density_of_states_microvolt_per_K": {"600 K": -522, "900 K": -342}, "undoped_seebeck_coefficient_by_axis_microvolt_per_K": {"a": {"600 K": -468, "900 K": -324}, "b": {"600 K": -360, "900 K": -240}, "c": {"600 K": -394, "900 K": -254}}, "undoped_conductivity_over_relaxation_time_1e18_per_ohm_m_s": {"600 K": 0.0069, "900 K": 0.095}, "undoped_conductivity_over_relaxation_time_by_axis_1e18_per_ohm_m_s": {"a": {"600 K": 0.0058, "900 K": 0.081}, "b": {"600 K": 0.0068, "900 K": 0.094}, "c": {"600 K": 0.008, "900 K": 0.11}}, "undoped_carriers_of_each_sign_per_cm3": {"600 K": 2.5e+16, "900 K": 4.1e+17}, "fermi_level_below_the_valence_band_top_eV": {"300 K": [-0.06, 0.0, 0.09, 0.32], "600 K": [-0.2, -0.08, 0.06, 0.3], "900 K": [-0.36, -0.19, 0.0, 0.27]}, "conductivity_mass_in_electron_masses": {"300 K": [0.63, 0.67, 0.78, 1.1], "600 K": [0.78, 0.79, 0.84, 1.1], "900 K": [0.91, 0.91, 0.95, 1.2]}, "seebeck_mass_in_electron_masses": {"300 K": [0.68, 0.73, 0.94, 1.4], "600 K": [0.91, 0.93, 1.0, 1.3], "900 K": [1.1, 1.1, 1.1, 1.3]}, "highest_power_factor_over_relaxation_time_1e10_W_per_m_K2_s": {"300 K": 5.0, "600 K": 15, "900 K": 28}, "doping_at_that_power_factor_per_cm3": {"300 K": 1e+20, "600 K": 5e+20, "900 K": 7e+20}, "seebeck_coefficient_at_that_power_factor_microvolt_per_K": {"300 K": 109, "600 K": 105, "900 K": 131}, "gap_of_these_bands_eV": 0.63}, "ground_state": {"method": "r²SCAN+rVV10", "program": "dft", "energy_above_hull_meV_per_atom": 61, "magnetic_order": "none"}, "notes_on_the_results": {"notes": ["The bands are r²SCAN's, corrected by a fit to HSE06's own levels at 38 k-points. Near the edges the fit misses a point that is left out of it by about 6 meV, on average.", "The bands have a gap of 0.63 eV, against a gap of 0.18 eV in r²SCAN with spin–orbit coupling.", "Within 0.3 eV of their top, the valence bands have maxima at Γ (one valley) and at Γ (one valley, 0.06 eV lower).", "The undoped crystal's own electrons and holes change the coefficient by 10 μV/K or more up to 10¹⁹ per cm³ at 900 K, and the second set's often at heavier doping and lower temperature too. Those values hang on the gap, and on giving electrons and holes the same relaxation time.", "The undoped values hang on the gap, and the coefficient above all on the assumption that electrons and holes have the same relaxation time. At 600 K they hold only for a perfect crystal, since a real one's defects can outnumber so few carriers. At 300 K the gap is too wide for the sums to give them."]}, "run_times": {"this_property": ["r²SCAN single point, 2 runs (12 atoms): 8 s (36 k-points) and 26 s (5×5×5 k-mesh) on 4 vCPUs.", "r²SCAN single point with band energies, 3 runs (12 atoms, 72 k-points): from 17 s (bands at 4 k-points) to 1.8 min (bands at 76 k-points) on 4 vCPUs (Intel Xeon), summing to 2.4 min.", "r²SCAN+SOC single point with band energies, 7 runs (12 atoms, 60 k-points): from 23 s (bands at 4 k-points) to 97 s (bands at 64 k-points) on 16 vCPUs, summing to 6.1 min.", "Gaussian-process model of a hybrid's correction to the bands, 3 runs: 1 s each on 4 vCPUs (Intel Xeon), summing to 3 s.", "HSE06+SOC single point with band energies, 5 runs (12 atoms, 3×3×3 k-mesh, bands at 6 k-points, light settings): 2.5 to 3.4 min each on 32 vCPUs (AMD EPYC), summing to 14 min.", "BoltzTraP2, band interpolation and Boltzmann transport (12 atoms, 14 bands, 110 irreducible k-points): 10 s on 4 vCPUs (Intel Xeon).", "BoltzTraP2, band interpolation and search for valleys (12 atoms, 14 bands, 110 irreducible k-points): 5 s on 4 vCPUs (Intel Xeon).", "Together these used 9.5 vCPU-hours."]}}